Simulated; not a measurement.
{"material": "amorphous Zr₅₄La₂₅Si₂₁ oxide", "family": "amorphous high-κ oxides", "design": {"base": "Zr", "second": "La", "second_percent": 25, "third": "Si", "third_percent": 21, "fourth": null, "fourth_percent": 0, "nitrogen": 0}, "nominal_atomic_percent": {"La": 8.7, "O": 65.22, "Si": 7.3, "Zr": 18.78}, "method": "One cell of this glass, which learned potentials quenched from the melt and DFT then relaxed. One cell's values scatter about the glass's. Springs kept the hot anions from pairing. So fast a quench leaves more disorder than a real glass has, and the composition may really crystallise or unmix. VASP then calculated the cells in r²SCAN+rVV10 at one k-point, without spin. A cell counts as relaxed if no force is over 0.15 eV/Å. A learned potential proposes how the ions follow a strain or a field, and directions in which it slides are pinned. That can leave one cell's modulus a fifth too high. The moduli are Voigt's averages, an upper bound. Neighbours are counted within 1.32 times the cation's usual distance to its three nearest anions, and their means are over the cations. The mean bond length averages each kind of bond's median. The formation energy is from the elements' crystals and molecules, whose runs had their own cutoff and k-meshes, with no correction. The electrons' responses are plain r²SCAN's. The spectrum is of independent electrons on a finer mesh, with the empty bands raised by HSE06's shift. Tauc's line is fitted where α is 30,000 to 200,000 per cm, and no gap is given where it ends well below the cells' lowest transitions. The index is at 633 nm, from ε∞ in a finite field, with that spectrum's dispersion.", "check_against_measurements": {"summary": "Against measurements on dense films and bulk glasses of oxides and oxynitrides, this method's mean error, and its root-mean-square error in a change, were: density 1% low and 5% (45 cases); Young's modulus 18% low and 21% (29 cases); index 1% high and 3% (34 cases); dielectric constant κ 3% low and 37% (76 cases); Tauc gap 13% low and 23% (31 cases, and 1 with no value). Over amorphous materials of all sorts, they were 1% high and 2% for 50 bond lengths, and 1% high and 13% for 53 coordination numbers. No formation energy or thermal conductivity was compared.", "properties": {"density": {"bar": "met", "least_change_taken_as_resolved": "12%"}, "Young's modulus": {"bar": "missed, with an error in a change of 21% (23% among films), against a bar of 11% and 64% for predicting no change", "least_change_taken_as_resolved": "26%"}, "refractive index": {"bar": "missed, with an error in a change of 4.1% among films, against a bar of 3.5% and 19% for predicting no change", "least_change_taken_as_resolved": "7%"}, "dielectric constant κ": {"bar": "missed, with an error in a change of 37% (45% among films), against a bar of 15% and 90% for predicting no change", "least_change_taken_as_resolved": "57%"}, "Tauc gap": {"bar": "missed, with an error in a change of 23%, against a bar of 9% and 39% for predicting no change", "least_change_taken_as_resolved": "26%"}, "mean bond length": {"bar": "missed, with an error in a change of 2.7% among films, against a bar of 2% and 22% for predicting no change", "least_change_taken_as_resolved": "4%"}, "mean coordination number": {"bar": "missed, with an error in a change of 13% (15% among films), against a bar of 10% and 69% for predicting no change", "least_change_taken_as_resolved": "17%"}}}, "known_limit": "In the comparison with measurements, five of nine films with much La or Zr had a calculated κ of 1.6 to 1.8 times the measured one, though two of LaLuO₃ had a third too little. So a rise in κ that comes from adding either may not be real.", "atoms_in_the_cell": {"La": 8, "O": 64, "Si": 7, "Zr": 19}, "density_g_per_cm3": 5.13, "youngs_modulus_gpa": 119.379, "mean_coordination": 6.235, "mean_bond_length_angstrom": 2.182, "formation_energy_ev_per_atom": -3.568, "static_dielectric_constant": 18.597, "refractive_index": 2.021, "tauc_gap_ev": 5.359, "bulk_modulus_gpa": 111.094, "shear_modulus_gpa": 45.189, "electronic_dielectric_constant": 3.968, "hse06_gap_between_levels_at_gamma_ev": 5.303, "failures": [], "structure_from_the_learned_potential": {"cubic_cell_side_angstrom": 10.992, "positions_angstrom": {"La": [[4.241, 4.034, 6.961], [8.836, 1.218, 6.588], [8.119, 10.708, 1.694], [10.514, 9.771, 4.359], [9.013, 6.643, 2.424], [4.213, 7.859, 6.624], [3.584, 9.177, 10.186], [7.999, 9.064, 8.332]], "O": [[4.093, 6.848, 3.211], [6.861, 1.643, 8.234], [1.769, 0.855, 8.141], [0.889, 5.725, 5.952], [9.076, 2.86, 4.933], [8.488, 3.791, 7.314], [10.192, 10.716, 0.12], [8.563, 3.967, 2.734], [0.422, 0.236, 6.126], [6.096, 10.254, 7.231], [6.269, 4.823, 8.218], [6.686, 6.438, 3.17], [6.543, 7.422, 0.681], [9.136, 4.503, 10.044], [4.132, 3.569, 4.62], [6.973, 0.594, 5.029], [1.269, 6.688, 1.914], [6.573, 3.65, 4.575], [8.561, 5.33, 5.02], [9.237, 2.007, 9.68], [5.776, 10.196, 1.344], [1.734, 4.498, 0.288], [0.511, 4.964, 9.06], [10.387, 8.338, 9.199], [10.86, 4.423, 1.824], [7.895, 10.68, 10.155], [7.527, 9.042, 3.315], [6.587, 4.205, 10.744], [5.094, 9.004, 4.436], [9.708, 8.764, 1.789], [5.452, 5.784, 5.789], [9.548, 6.094, 7.177], [3.072, 3.507, 8.913], [2.4, 4.492, 2.857], [10.935, 2.627, 7.095], [1.105, 1.972, 10.46], [6.387, 1.541, 2.524], [1.311, 9.934, 10.129], [10.154, 2.038, 1.09], [3.86, 1.247, 3.343], [4.975, 1.63, 6.484], [2.289, 2.286, 5.962], [3.267, 6.023, 7.778], [2.713, 9.138, 7.9], [7.858, 6.759, 8.942], [10.085, 6.707, 0.221], [1.229, 9.587, 1.965], [9.864, 10.834, 8.426], [0.309, 8.406, 6.556], [3.821, 8.632, 1.528], [4.508, 0.528, 8.931], [5.207, 7.796, 9.028], [4.562, 2.5, 0.111], [4.348, 5.293, 10.651], [3.013, 0.449, 0.447], [1.199, 1.627, 2.68], [1.921, 7.345, 10.331], [0.419, 3.493, 4.443], [8.793, 9.887, 6.013], [10.607, 7.389, 4.244], [2.117, 7.898, 4.84], [6.991, 7.84, 6.501], [5.134, 4.199, 2.002], [9.6, 0.637, 3.379]], "Si": [[8.095, 3.978, 4.251], [5.574, 0.733, 7.712], [1.38, 5.061, 1.769], [9.329, 0.391, 9.865], [5.108, 4.019, 0.425], [1.142, 1.544, 6.809], [0.706, 7.249, 5.47]], "Zr": [[6.133, 6.397, 10.048], [10.356, 4.396, 6.183], [4.764, 0.887, 1.557], [7.437, 5.883, 6.84], [9.957, 6.277, 9.196], [6.895, 9.551, 5.184], [0.837, 9.74, 8.068], [7.665, 3.396, 9.098], [5.671, 8.194, 2.47], [2.322, 2.793, 3.968], [2.984, 1.732, 9.667], [10.209, 2.569, 3.04], [0.105, 8.479, 0.254], [5.55, 1.854, 4.402], [10.766, 3.515, 10.807], [5.144, 5.259, 3.722], [0.963, 0.526, 0.948], [2.438, 5.577, 9.548], [2.432, 8.037, 2.787]]}}, "structure_relaxed_by_dft": {"cubic_cell_side_angstrom": 10.958, "positions_angstrom": {"La": [[4.212, 4.049, 6.932], [8.834, 1.189, 6.527], [8.09, 10.671, 1.699], [10.494, 9.702, 4.335], [8.964, 6.604, 2.422], [4.214, 7.888, 6.597], [3.607, 9.187, 10.16], [7.893, 9.045, 8.323]], "O": [[4.061, 6.835, 3.194], [6.89, 1.57, 8.182], [1.762, 0.834, 8.127], [0.936, 5.675, 5.982], [9.038, 2.862, 4.89], [8.46, 3.772, 7.259], [10.138, 10.685, 0.131], [8.501, 3.946, 2.685], [0.408, 0.201, 6.12], [6.007, 10.188, 7.167], [6.256, 4.796, 8.18], [6.641, 6.395, 3.154], [6.585, 7.368, 0.688], [9.11, 4.493, 9.953], [4.109, 3.555, 4.607], [6.959, 0.588, 5.011], [1.249, 6.723, 1.874], [6.536, 3.642, 4.569], [8.531, 5.328, 4.969], [9.205, 2.005, 9.673], [5.745, 10.145, 1.327], [1.709, 4.504, 0.288], [0.518, 4.967, 8.995], [10.364, 8.325, 9.193], [10.812, 4.438, 1.84], [7.834, 10.647, 10.146], [7.516, 8.979, 3.291], [6.592, 4.18, 10.709], [5.063, 9.012, 4.375], [9.705, 8.723, 1.818], [5.42, 5.774, 5.753], [9.514, 6.081, 7.118], [3.059, 3.506, 8.879], [2.397, 4.543, 2.862], [10.904, 2.601, 7.075], [1.093, 1.977, 10.435], [6.39, 1.522, 2.521], [1.309, 9.917, 10.15], [10.103, 2.033, 1.093], [3.854, 1.26, 3.317], [4.955, 1.642, 6.472], [2.287, 2.239, 5.922], [3.301, 6.049, 7.777], [2.698, 9.108, 7.902], [7.844, 6.748, 8.881], [10.044, 6.665, 0.208], [1.221, 9.599, 2.04], [9.802, 10.789, 8.405], [0.304, 8.349, 6.569], [3.79, 8.593, 1.512], [4.503, 0.521, 8.917], [5.271, 7.841, 9.021], [4.56, 2.49, 0.074], [4.352, 5.285, 10.635], [3.002, 0.467, 0.461], [1.194, 1.662, 2.66], [1.938, 7.333, 10.305], [0.417, 3.516, 4.439], [8.754, 9.825, 6.007], [10.631, 7.322, 4.241], [2.151, 7.865, 4.885], [6.941, 7.815, 6.449], [5.117, 4.124, 2.007], [9.583, 0.626, 3.39]], "Si": [[8.049, 3.973, 4.209], [5.554, 0.721, 7.682], [1.361, 5.086, 1.765], [9.276, 0.386, 9.842], [5.11, 3.998, 0.422], [1.14, 1.513, 6.785], [0.736, 7.196, 5.495]], "Zr": [[6.139, 6.379, 10.013], [10.326, 4.372, 6.163], [4.762, 0.893, 1.54], [7.402, 5.86, 6.783], [9.937, 6.279, 9.133], [6.883, 9.517, 5.149], [0.817, 9.69, 8.071], [7.644, 3.365, 9.052], [5.644, 8.16, 2.456], [2.301, 2.81, 3.95], [2.959, 1.73, 9.64], [10.173, 2.572, 3.031], [0.128, 8.414, 0.293], [5.523, 1.849, 4.395], [10.707, 3.511, 10.771], [5.085, 5.238, 3.701], [0.946, 0.52, 0.953], [2.437, 5.567, 9.517], [2.421, 8.035, 2.82]]}}, "run_times": ["melt and quench on the learned potential PET-MAD-S 1.6 (with VASP's single points, to correct its pressure), 6 runs (98 to 103 atoms): 3,478 to 8,975 s each on 4 vCPUs (AMD EPYC, Intel Xeon).", "r²SCAN+rVV10 relaxation in VASP, 6 runs (98 to 103 atoms): 668 to 2,312 s each on 16 vCPUs (AMD EPYC).", "r²SCAN response to a field in VASP, 4 runs (98 to 103 atoms): 1,569 to 3,627 s each on 16 vCPUs (AMD EPYC, Intel Xeon).", "r²SCAN+rVV10 force constants in VASP, 4 runs (98 to 103 atoms): 704 to 989 s each on 16 vCPUs (AMD EPYC, Intel Xeon).", "r²SCAN+rVV10 elastic constants in VASP, 6 runs (98 to 103 atoms): 948 to 2,151 s each on 16 vCPUs (AMD EPYC, Intel Xeon).", "HSE06 levels in VASP, 4 runs (98 to 103 atoms): 318 to 690 s each on 16 vCPUs (AMD EPYC, Intel Xeon).", "r²SCAN optical spectrum in VASP, 4 runs (98 to 103 atoms): 918 to 1,466 s each on 16 vCPUs (AMD EPYC, Intel Xeon)."]}